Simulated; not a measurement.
{"formula": "GeSiTe3", "space_group": "P-31m", "property": "lattice thermal conductivity", "of": {"temperature_K": 300}, "method": {"name": "the phonons' Boltzmann equation with three-phonon, four-phonon and isotope scattering but none by electrons, and wave-like tunnelling between branches, on forces from r²SCAN+rVV10", "program": "The DFT code, phono3py 4.13 and FourPhonon 1.3, with our own scripts for the force constants", "known_error": "In our test on six metals, against the lattice's part in published calculations that have the electrons' scattering, three came within 15% and three were about 2 to 4 times too high, and four carbides and nitrides that we checked for their high values were 4 to 9 times too high."}, "notes": ["The crystal is taken as perfectly ordered, and any mixing of its elements on one kind of site, as in a solid solution, would usually lower the conductivity, and greatly if their masses differ widely.", "The conductivity is a mean over directions, for the perfect lattice as it is at 0 K, whether or not that survives to this temperature.", "The force constants were fitted to the forces in 96 randomly displaced supercells, without the long-range forces of Born charges, which need a gap.", "Across weak bonds the value is the least sure: in three layered crystals, other random supercells moved it by 11 to 24%, and the ratio of the best direction to the worst by up to 37%.", "The strongest bonds set the cubic forces' share, which says little of a loosely held atom.", "The carriers' medians are weighted by the heat that each mode carries, and that of the free path needn't be the product of the other two. These medians follow whichever modes still carry the heat, so more scattering can raise them.", "The carriers' speed along a direction is only its part that way, and the figures that name no direction are of the mean.", "Branches are counted from the lowest at each wavevector.", "The phonons' mesh has 1,089 wavevectors, and a listed mode's share of the heat is that of all its equivalent wavevectors together. The modes nearest Γ also stand for the longer waves that the mesh misses, so their shares, and those of the lowest frequencies, depend on the mesh.", "Tunnelling between branches is in the conductivity, and is left out of the shares of the heat and of the medians.", "The grains' walls are taken to scatter every phonon. The values by axis within one grain have the bulk crystal's tunnelling.", "The heat capacity and the diffusivity too are the vibrations' alone.", "The supercells' electrons are smeared by 0.2 eV, which weakens any anomaly that comes from the Fermi surface.", "Wavevectors q are in the reciprocal axes of the conventional cell.", "The values leave out spin–orbit coupling."], "caution": "Some of these results are doubtful; see the notes after them.", "values": {"conductivity_W_per_m_K": 2.3, "conductivity_by_axis_W_per_m_K": {"a": 3.0, "b": 3.0, "c": 1.0}, "isotopically_pure_conductivity_W_per_m_K": 2.3, "conductivity_in_100_nm_grains_W_per_m_K": 1.7, "conductivity_by_axis_within_one_100_nm_grain_W_per_m_K": {"a": 2.2, "b": 2.2, "c": 0.6}, "frequency_below_which_heat_is_carried_in_100_nm_grains_cm-1": {"50%": 39, "90%": 79}, "percent_of_heat_by_the_lowest_three_branches_in_100_nm_grains": 67, "lattice_thermal_diffusivity_mm2_per_s": 1.7, "isochoric_heat_capacity_MJ_per_m3_K": 1.35, "heat_carriers": {"median_free_path_nm": 30, "median_speed_km_per_s": 1.7, "median_lifetime_ps": 15, "percent_of_heat_capacity_that_carries_half_the_heat": 1.7}, "heat_carriers_along_the_best_direction": {"median_speed_km_per_s": 1.4, "median_lifetime_ps": 14, "percent_of_heat_capacity_that_carries_half_the_heat": 1.2}, "heat_carriers_along_the_worst_direction": {"median_speed_km_per_s": 1.2, "median_lifetime_ps": 36, "percent_of_heat_capacity_that_carries_half_the_heat": 0.2}, "frequency_below_which_heat_is_carried_cm-1": {"50%": 34, "90%": 73}, "percent_of_heat_by_frequency_cm-1": {"0 to 20": 24, "20 to 30": 19, "30 to 40": 20, "40 to 50": 10, "50 to 60": 8, "60 to 70": 7, "70 to 80": 5, "80 to 90": 2, "over 90": 5}, "percent_of_heat_by_branch": {"1": 24, "2": 24, "3": 27, "4": 6, "5": 2, "6": 4, "7 to 30": 13}, "modes_that_carry_the_most_heat": [{"branch": 3, "at": "q = (1/11, 0, 1/9)", "equivalent_wavevectors": 12, "frequency_cm-1": 21, "speed_km_per_s": 3.2, "lifetime_ps": 33, "percent_of_heat": 3.9}, {"branch": 3, "at": "q = (1/11, 0, 0)", "equivalent_wavevectors": 6, "frequency_cm-1": 19, "speed_km_per_s": 3.6, "lifetime_ps": 46, "percent_of_heat": 3.8}, {"branch": 2, "at": "q = (1/11, 0, 1/9)", "equivalent_wavevectors": 12, "frequency_cm-1": 12, "speed_km_per_s": 1.8, "lifetime_ps": 90, "percent_of_heat": 3.4}, {"branch": 1, "at": "q = (1/11, 0, 1/9)", "equivalent_wavevectors": 12, "frequency_cm-1": 12, "speed_km_per_s": 2.0, "lifetime_ps": 64, "percent_of_heat": 2.8}, {"branch": 2, "at": "q = (1/11, 0, 0)", "equivalent_wavevectors": 6, "frequency_cm-1": 11, "speed_km_per_s": 2.1, "lifetime_ps": 81, "percent_of_heat": 2.2}, {"branch": 3, "at": "q = (0, 0, 1/9)", "equivalent_wavevectors": 2, "frequency_cm-1": 13, "speed_km_per_s": 2.4, "lifetime_ps": 130, "percent_of_heat": 1.8}, {"branch": 3, "at": "q = (2/11, 0, 1/9)", "equivalent_wavevectors": 12, "frequency_cm-1": 37, "speed_km_per_s": 3.2, "lifetime_ps": 14, "percent_of_heat": 1.2}, {"branch": 3, "at": "q = (2/11, 0, 2/9)", "equivalent_wavevectors": 12, "frequency_cm-1": 39, "speed_km_per_s": 2.7, "lifetime_ps": 16, "percent_of_heat": 1.0}], "heat_capacity_weighted_anharmonic_linewidth_percent_of_frequency": 2.0, "cubic_forces_at_classical_thermal_displacements_percent_of_harmonic": 20, "four_phonon_percent_of_heat_carrying_phonons_scattering": 7, "tunnelling_percent_of_conductivity": 5}, "structure": {"cell": {"a": 6.88, "c": 7.074}, "sites": [["Ge", "2c", "1/3", "2/3", 0], ["Si", "2e", 0, 0, 0.1633], ["Te", "6k", 0.3491, 0, 0.2659]], "relaxed_in": "r²SCAN+rVV10", "starting_structure": "a calculated one from the Open Quantum Materials Database"}, "ground_state": {"method": "r²SCAN+rVV10", "program": "dft", "energy_above_hull_meV_per_atom": 10, "magnetic_order": "none"}, "notes_on_the_results": {"notes": ["Its phonons live so long that scattering by electrons, which is left out, may well dominate. So the conductivity may be several times too high, and fall too fast with temperature.", "In r²SCAN+rVV10 the crystal has no gap, or one of under 0.1 eV. Heat that electrons carry, which is most of a good metal's, is left out, and so is their scattering of phonons. In our test, InAs, InSb and black phosphorus, whose calculated gaps are under 0.1 eV, came within 13% of their measured conductivities. Cu, TiC and θ-TaN came within 15% of the lattice's part in published calculations that have that scattering, but W was 4 times as high. Al was about 2 to 3.5 times as high as published even without it. TiN, HfN, TaC and NbC, which were checked for their high values, were 4 to 9 times as high as published lattice parts.", "The conductivity would be 8% higher without four-phonon scattering, and 3% lower in the relaxation-time approximation.", "Our own correction for the longest sound waves, which phono3py's mesh samples poorly, gives 8% of the conductivity.", "Tunnelling isn't calculated again for the mean values without four-phonon scattering, with one isotope of each element and in grains, but is held at 0.12 W/(m K).", "By the fitted force constants, the lowest optical mode at Γ is 51 cm⁻¹, with 61% of its kinetic energy on Te and 39% on Ge; and the lowest mode of the waves that double the cell, at A, is 20 cm⁻¹, moving the atoms mostly perpendicular to c, with 77% of its kinetic energy on Te and 17% on Ge. Under 40 cm⁻¹ the fit can be off by tens of cm⁻¹, and can hide a weak instability.", "A separate calculation of its harmonic spectrum, by frozen waves, found no imaginary mode at its own wavevectors."]}, "run_times": {"this_property": ["Drawing of randomly displaced supercells: 1 s on 4 vCPUs (Intel Xeon).", "r²SCAN+rVV10 single point, 100 runs: from 12 s (30 atoms, 16 k-points) to 74 s (50 atoms, 36 k-points) on 16 vCPUs (AMD EPYC), summing to 55 min.", "phono3py and FourPhonon, phonon Boltzmann transport with three-phonon scattering and randomly sampled four-phonon processes, after a fit of force constants to given forces (10 atoms, 1,089 three-phonon q-points): 6.2 min on 16 vCPUs (AMD EPYC).", "Together these used 16 vCPU-hours."]}}